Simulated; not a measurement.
{"material": "amorphous SiO₂/largely crystalline HfO₂ with an oxide layer of 50% Ba and 50% Ca", "family": "dipole layers between amorphous silica and largely crystalline hafnia", "design": {"dopant": "Ca", "codopant": "Ba", "share": 50}, "added_cations_1e14_per_cm2": {"Ba": 3.63, "Ca": 3.63}, "method": "Learned potentials made this structure. NEP89 quenched the two films, and PET-MAD relaxed them, and then, with every mass set to 25 u, melted the middle of the stack at 5000 K, held it at 3200 K for 4.5 ps, cooled it to 1400 K in 9 ps and then to 100 K, and relaxed it. r²SCAN at 500 eV (PAW, Γ point, dipole correction) then relaxed it for up to 12 steps, towards 0.12 eV/Å. Atoms tagged 0 stayed where the potentials put them, and those tagged 2 moved as one body. The undoped stacks' and crystalline oxides' values were calculated beforehand in the DFT code, with the same PAW files. A threshold shift is the vacuum step of a blank, which is the same stack with a layer of HfO₂, less this stack's.", "check_against_measurements": "This method missed its check: for six elements, differences between mean shifts were 0.32 V off, where 0.25 was allowed and predicting no change gives 0.44. That supports a large change's direction, and not its size. The other quantities are unchecked. No measured shift was compared for Ba. No measured shift was compared for Ca.", "limits": "There is no silicon channel, gate metal or fixed charge, and the layer was put at the interface by hand. The potentials have no explicit long-range electrostatics. PET-MAD's energies favour large dipoles more than r²SCAN's do, so it probably exaggerates differences between layers. The slab's free faces can set its gap. The melt's height is fixed by an assumed volume for each oxide, which the added thickness mostly repeats.", "note": "This is one small glass. Its step scatters from glass to glass by 0.6 to 1.2 V, depending on the layer, so only the mean of many is a prediction. A state's shares are as the DFT code divides it among the atoms, and another division would give other shares.", "zero_of_the_shifts": "The blank only adds HfO₂ to HfO₂, which should shift nothing, yet its vacuum step lies 0.26 ± 0.05 V from that of the stack with no layer, for an unknown cause. So the zero of these shifts is unsure by about that much, and those from the blank were mostly more negative than the measured ones.", "threshold_shift_of_all_cells_V": {"mean": -1.093, "standard_error": 0.077, "cells": 128, "mean_from_the_stack_with_no_layer": -0.828}, "r2SCAN": {"vacuum_step_hafnia_less_silica_eV": -0.034, "slab_gap_eV": 3.811, "highest_filled_state_shares": {"Si": 0.0, "O": 0.94, "Hf": 0.06, "Ba": 0.0, "Ca": 0.0}, "lowest_empty_state_shares": {"Si": 0.24, "O": 0.68, "Hf": 0.0, "Ba": 0.06, "Ca": 0.01}, "threshold_shift_V": -1.492, "largest_force_left_eV_per_angstrom": 0.116, "dopants": {"Ba": {"effective_coordination_number": 4.9, "oxygen_bond_angstrom": 2.674, "share_of_its_oxygens_on_Si": 0.74, "share_of_its_oxygens_on_Hf": 0.42}, "Ca": {"effective_coordination_number": 5.45, "oxygen_bond_angstrom": 2.35, "share_of_its_oxygens_on_Si": 0.53, "share_of_its_oxygens_on_Hf": 0.65}}, "Si_O_Si_bridges": 41, "oxygens_on_one_Si": 14, "O_O_bonds": 0}, "structure_from_the_learned_potentials": {"cell_angstrom": [10.5, 10.5, 29.0], "elements": "Si Si O O Si O Si O Si Si O O O O O O Si O O Si O O Si O O O O O Si O O O O Si O O Si Si O O Si O Si Si O O Si Si O O O O O O Si O O O O O O O Si O O Si O Si Si O O Si O O O Hf Hf O Hf Hf O Hf Hf O O O O O O Hf O O O O O O O O O Hf Hf O O O Hf Hf O O O Hf O O O O Hf O Hf O O Hf Hf O Hf Hf Hf Hf O O O O O Hf O Hf O O O O O Hf O O O Hf O Ba Ba O Ba O Ca O O Ca Ba Ca O O O Ca", "tags": "1010111100011110001000011011000000011001111000111010100111000110000100011122122211121221221112212221211211121222212111221211212111222211212111221111111111111111", "positions_angstrom": [[4.686, 4.675, 13.534], [3.743, 7.962, 6.082], [9.417, 1.114, 15.456], [6.683, 7.696, 7.977], [8.438, 5.773, 14.259], [0.664, 10.19, 9.2], [7.634, 9.426, 11.114], [2.759, 5.694, 9.24], [7.82, 4.75, 7.135], [2.595, 2.684, 7.412], [5.491, 1.182, 6.248], [3.634, 0.48, 14.56], [3.138, 5.074, 13.557], [4.688, 1.329, 10.651], [6.358, 9.731, 10.055], [7.615, 5.301, 8.654], [2.109, 6.927, 8.392], [10.08, 1.79, 8.248], [6.258, 6.488, 10.46], [6.416, 6.373, 8.862], [4.412, 10.348, 8.21], [3.906, 3.559, 7.731], [4.159, 0.345, 6.674], [7.943, 0.208, 11.94], [7.118, 8.194, 12.104], [9.396, 4.462, 6.972], [1.812, 9.118, 13.912], [5.07, 3.34, 12.581], [6.806, 7.455, 6.365], [1.114, 6.364, 7.26], [6.284, 1.548, 8.745], [2.072, 2.208, 8.848], [2.573, 7.153, 5.23], [4.028, 4.717, 8.852], [5.128, 5.672, 8.199], [0.489, 1.688, 10.857], [10.318, 8.794, 9.326], [6.64, 1.864, 7.18], [7.368, 5.939, 6.11], [2.697, 2.819, 11.651], [8.916, 10.463, 16.42], [9.835, 6.514, 14.56], [1.607, 1.687, 12.086], [9.496, 8.738, 6.437], [3.752, 9.564, 5.782], [1.523, 3.654, 6.738], [3.089, 9.989, 13.374], [0.727, 1.328, 9.299], [4.492, 4.02, 10.213], [0.493, 5.216, 5.042], [7.948, 5.796, 12.677], [6.892, 3.44, 6.902], [5.272, 4.263, 14.994], [9.544, 8.254, 7.998], [1.056, 6.641, 5.668], [1.144, 7.726, 9.507], [9.083, 8.856, 10.392], [2.451, 0.3, 12.077], [3.296, 7.754, 7.646], [2.926, 1.389, 6.521], [8.011, 1.134, 6.782], [0.863, 1.994, 13.458], [4.259, 2.789, 11.258], [10.473, 7.84, 5.485], [5.292, 7.533, 5.75], [9.605, 1.288, 6.754], [10.063, 10.273, 6.372], [5.402, 0.415, 9.468], [0.107, 3.94, 6.034], [7.954, 8.522, 5.895], [10.096, 2.412, 5.646], [6.704, 6.638, 12.025], [2.865, 4.404, 18.92], [8.46, 5.751, 20.19], [1.922, 4.078, 22.141], [8.641, 0.577, 23.523], [7.13, 2.257, 18.381], [4.64, 7.583, 21.947], [3.395, 0.58, 23.532], [6.056, 2.329, 22.422], [7.999, 7.58, 18.44], [1.721, 9.111, 18.534], [1.741, 2.544, 18.54], [9.892, 4.082, 21.936], [0.562, 2.349, 20.304], [9.891, 0.58, 21.94], [4.691, 2.333, 23.899], [5.862, 9.33, 20.309], [4.64, 0.583, 21.944], [0.808, 5.83, 22.422], [0.494, 5.8, 20.271], [7.546, 9.502, 16.352], [8.555, 2.278, 19.859], [9.889, 7.581, 21.937], [1.921, 7.582, 22.142], [5.804, 0.599, 18.231], [9.939, 2.332, 23.897], [7.499, 9.33, 23.946], [7.498, 5.825, 23.951], [7.093, 9.33, 18.518], [6.055, 9.33, 22.424], [0.342, 4.057, 18.205], [5.449, 8.165, 18.036], [2.248, 2.33, 23.958], [9.427, 7.486, 19.889], [9.841, 0.574, 19.818], [2.782, 7.268, 19.023], [2.249, 9.33, 23.957], [0.53, 9.32, 20.309], [3.393, 7.58, 23.534], [7.17, 0.579, 22.131], [4.641, 4.087, 21.947], [1.92, 0.58, 22.144], [3.34, 9.608, 19.651], [0.808, 2.329, 22.426], [5.904, 2.367, 20.238], [6.972, 4.283, 16.257], [5.332, 5.849, 20.157], [9.94, 9.326, 23.897], [8.644, 7.576, 23.523], [9.488, 4.153, 19.807], [7.497, 2.327, 23.946], [4.628, 0.578, 19.877], [4.571, 7.705, 19.734], [0.807, 9.329, 22.425], [1.519, 5.822, 18.385], [7.171, 4.08, 22.132], [2.469, 9.21, 16.749], [6.854, 2.32, 16.253], [3.411, 2.093, 19.572], [7.167, 7.578, 22.139], [3.393, 4.079, 23.533], [9.939, 5.827, 23.894], [8.644, 4.077, 23.522], [0.233, 7.526, 18.252], [2.311, 2.351, 16.636], [4.69, 5.83, 23.908], [8.529, 9.466, 20.0], [2.247, 5.83, 23.953], [4.635, 4.002, 19.706], [0.889, 0.6, 18.39], [8.119, 4.049, 17.925], [4.692, 9.332, 23.903], [6.053, 5.827, 22.43], [1.787, 5.979, 16.469], [0.986, 4.108, 15.069], [8.613, 2.023, 13.272], [5.538, 3.702, 17.942], [5.016, 8.564, 15.526], [5.404, 6.067, 12.863], [1.12, 7.836, 15.499], [7.301, 6.303, 15.344], [8.558, 0.568, 17.974], [4.498, 2.129, 15.946], [2.806, 7.092, 11.994], [1.317, 0.49, 15.571], [8.501, 4.216, 14.776], [4.189, 8.898, 12.939], [10.131, 9.375, 16.405], [8.873, 7.488, 16.519]]}, "structure_after_r2SCAN": {"cell_angstrom": [10.5, 10.5, 29.0], "elements": "Si Si O O Si O Si O Si Si O O O O O O Si O O Si O O Si O O O O O Si O O O O Si O O Si Si O O Si O Si Si O O Si Si O O O O O O Si O O O O O O O Si O O Si O Si Si O O Si O O O Hf Hf O Hf Hf O Hf Hf O O O O O O Hf O O O O O O O O O Hf Hf O O O Hf Hf O O O Hf O O O O Hf O Hf O O Hf Hf O Hf Hf Hf Hf O O O O O Hf O Hf O O O O O Hf O O O Hf O Ba Ba O Ba O Ca O O Ca Ba Ca O O O Ca", "tags": "1010111100011110001000011011000000011001111000111010100111000110000100011122122211121221221112212221211211121222212111221211212111222211212111221111111111111111", "positions_angstrom": [[4.7, 4.705, 13.456], [3.743, 7.962, 6.082], [9.476, 1.272, 15.266], [6.683, 7.696, 7.977], [8.506, 5.809, 14.084], [0.664, 10.194, 9.193], [7.642, 9.434, 11.094], [2.753, 5.684, 9.226], [7.82, 4.75, 7.135], [2.595, 2.684, 7.412], [5.491, 1.182, 6.248], [3.696, 0.509, 14.307], [3.149, 5.053, 13.408], [4.731, 1.322, 10.654], [6.378, 9.708, 10.012], [7.615, 5.301, 8.654], [2.109, 6.927, 8.392], [10.08, 1.79, 8.248], [6.24, 6.543, 10.436], [6.416, 6.373, 8.862], [4.412, 10.348, 8.21], [3.906, 3.559, 7.731], [4.159, 0.345, 6.674], [7.944, 0.247, 11.861], [7.145, 8.222, 12.105], [9.396, 4.462, 6.972], [1.957, 9.048, 13.692], [5.113, 3.345, 12.548], [6.806, 7.455, 6.365], [1.114, 6.364, 7.26], [6.284, 1.548, 8.745], [2.072, 2.208, 8.848], [2.573, 7.153, 5.23], [4.028, 4.717, 8.852], [5.128, 5.672, 8.199], [0.46, 1.748, 10.824], [10.322, 8.795, 9.329], [6.64, 1.864, 7.18], [7.368, 5.939, 6.11], [2.732, 2.82, 11.572], [8.964, 10.591, 16.185], [9.896, 6.567, 14.356], [1.639, 1.698, 12.002], [9.496, 8.738, 6.437], [3.752, 9.564, 5.782], [1.523, 3.654, 6.738], [3.171, 9.998, 13.137], [0.729, 1.329, 9.291], [4.542, 4.018, 10.187], [0.493, 5.216, 5.042], [7.986, 5.801, 12.51], [6.892, 3.44, 6.902], [5.275, 4.335, 14.918], [9.544, 8.254, 7.998], [1.056, 6.641, 5.668], [1.149, 7.732, 9.488], [9.099, 8.846, 10.396], [2.419, 0.287, 11.884], [3.296, 7.754, 7.646], [2.926, 1.389, 6.521], [8.011, 1.134, 6.782], [0.938, 1.993, 13.389], [4.303, 2.79, 11.235], [10.473, 7.84, 5.485], [5.292, 7.533, 5.75], [9.605, 1.288, 6.754], [10.063, 10.273, 6.372], [5.417, 0.401, 9.469], [0.107, 3.94, 6.034], [7.954, 8.522, 5.895], [10.096, 2.412, 5.646], [6.71, 6.676, 11.987], [2.943, 4.501, 18.702], [8.549, 5.859, 19.927], [1.987, 4.185, 21.9], [8.707, 0.684, 23.282], [7.208, 2.344, 18.193], [4.706, 7.69, 21.706], [3.46, 0.686, 23.291], [6.121, 2.436, 22.181], [8.095, 7.704, 18.181], [1.805, 9.203, 18.322], [1.828, 2.642, 18.321], [9.958, 4.188, 21.696], [0.639, 2.458, 20.057], [9.957, 0.687, 21.699], [4.756, 2.439, 23.658], [5.941, 9.436, 20.066], [4.706, 0.69, 21.704], [0.874, 5.936, 22.181], [0.568, 5.908, 20.013], [7.594, 9.634, 16.108], [8.637, 2.366, 19.648], [9.955, 7.687, 21.696], [1.986, 7.688, 21.901], [5.864, 0.702, 17.991], [10.004, 2.439, 23.656], [7.564, 9.437, 23.705], [7.564, 5.932, 23.71], [7.163, 9.434, 18.3], [6.121, 9.436, 22.183], [0.435, 4.152, 17.937], [5.525, 8.252, 17.805], [2.314, 2.436, 23.717], [9.522, 7.587, 19.635], [9.917, 0.674, 19.58], [2.856, 7.366, 18.807], [2.315, 9.437, 23.716], [0.598, 9.406, 20.062], [3.459, 7.686, 23.293], [7.236, 0.686, 21.89], [4.706, 4.194, 21.706], [1.986, 0.686, 21.903], [3.424, 9.708, 19.414], [0.874, 2.436, 22.185], [5.982, 2.46, 20.006], [7.024, 4.357, 16.093], [5.397, 5.952, 19.924], [10.006, 9.432, 23.656], [8.71, 7.682, 23.282], [9.568, 4.252, 19.556], [7.563, 2.434, 23.704], [4.699, 0.679, 19.647], [4.645, 7.803, 19.503], [0.873, 9.435, 22.184], [1.613, 5.919, 18.148], [7.236, 4.186, 21.891], [2.535, 9.305, 16.526], [6.926, 2.406, 16.046], [3.492, 2.195, 19.345], [7.233, 7.684, 21.898], [3.459, 4.186, 23.292], [10.005, 5.933, 23.653], [8.709, 4.183, 23.28], [0.322, 7.627, 17.969], [2.417, 2.408, 16.431], [4.756, 5.937, 23.668], [8.601, 9.572, 19.771], [2.313, 5.937, 23.712], [4.707, 4.106, 19.487], [0.961, 0.69, 18.156], [8.211, 4.118, 17.732], [4.758, 9.439, 23.662], [6.119, 5.934, 22.189], [1.916, 6.052, 16.237], [0.994, 4.147, 14.969], [8.697, 2.128, 13.07], [5.642, 3.817, 17.746], [5.086, 8.657, 15.304], [5.424, 6.097, 12.823], [1.179, 7.898, 15.338], [7.352, 6.357, 15.135], [8.63, 0.662, 17.751], [4.592, 2.139, 15.746], [2.802, 7.1, 11.939], [1.391, 0.565, 15.391], [8.582, 4.268, 14.613], [4.291, 8.964, 12.635], [10.174, 9.499, 16.121], [8.895, 7.646, 16.239]]}, "run_times": ["melt and quench of 2 cells with the learned potential PET-MAD, 64 runs (160 atoms): 1,966 to 6,242 s each on 4 vCPUs (AMD EPYC, Intel Xeon).", "r²SCAN relaxation, 128 runs (160 atoms): 118 to 1,112 s each on 16 vCPUs (AMD EPYC, Intel Xeon).", "HSE06 single point, 4 runs (160 atoms): 519 to 1,405 s each on 16 vCPUs (AMD EPYC, Intel Xeon)."]}